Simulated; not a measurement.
{"formula": "BiMn2PtO8", "space_group": "Cmmm", "property": "band gap", "method": {"name": "HSE06, without phonons or spin–orbit coupling", "program": "dft", "known_error": "In our tests HSE06 and r²SCAN disagreed on which magnets are half-metals, as on Co₂MnSi and Co₂FeSi, and we have no test of one spin's gap against measurement."}, "notes": ["HSE06 exaggerates a metal's splitting of the spins, and can make a half-metal of one that really has no such gap, or no moments.", "The calculation keeps the crystal's symmetry, so it could miss a gap that needs orbitals or charges to order, or atoms to pair.", "The remaining notes are on the crystal's structure and ground state.", "r²SCAN+U can choose the wrong magnetic order, or give one to a crystal that really has none."], "caution": "The crystal's structure or ground state is in some doubt; see the notes after the results.", "values": {"band_gap_eV": 0.0, "gap_of_one_spin_eV": 1.64, "sizes_of_the_largest_moments_within_atomic_spheres_μB": {"Mn": 3.08}}, "structure": {"cell": {"a": 6.446, "b": 6.486, "c": 6.327}, "sites": [["Bi", "2a", 0, 0, 0], ["Mn", "4l", 0, 0.5, 0.2607], ["Pt", "2d", 0, 0, 0.5], ["O", "4i", 0, 0.3221, 0], ["O", "4j", 0, 0.3106, 0.5], ["O", "8o", 0.2035, 0, 0.2632]], "relaxed_in": "r²SCAN+U (U = 1.7 eV on Mn)", "starting_structure": "a calculated one from the Alexandria database"}, "ground_state": {"method": "r²SCAN+U", "program": "dft", "energy_above_hull_meV_per_atom": 93, "band_gap_eV": 0.0, "band_gap_with_spin_orbit_eV": 0.0, "magnetic_order": "ferromagnetic"}, "notes_on_the_results": {"notes": ["It is a half-metal in HSE06: the minority spin has a gap of 1.64 eV, with the Fermi level about 1.2 eV above the gap's lower edge.", "In r²SCAN+U it is a half-metal too.", "The remaining notes are on the crystal's structure and ground state.", "The crystal comes out as a metal with its U, which suits insulators: a U favours moments, and an order of charges or orbitals that would open a gap can be missed."]}, "run_times": {"this_property": ["HSE06 single point with band energies, 2 runs (12 atoms, 108 k-points, bands at 9 k-points, spin-polarised): 46 to 53 s each on 16 vCPUs (AMD EPYC).", "PBEsol+U single point, 2 runs (12 atoms, 32 k-points, spin-polarised): 7 to 8 s each on 4 vCPUs (AMD EPYC).", "PBEsol+U search for the lowest filling of the orbitals (12 atoms, 32 k-points, spin-polarised, light settings): 7 s on 4 vCPUs (AMD EPYC).", "Together these used 28 vCPU-minutes."]}}